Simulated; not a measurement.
{"fragment": "CH2NH2", "formula": "CH4N", "face": "θ-CuAl₂(101)", "about": "Part of a network of reactions for the thermal atomic layer deposition of CuAl2 on itself. The slab was cut from the crystal at rev-vdW-DF2's lattice (a = 6.044, c = 4.870 Å), and is 6.3 Å thick, with its lowest 42% of atoms held and Al and Cu outermost. In rev-vdW-DF2 its surface energy is 20% above that of the lowest face that was tried, (001), at chemical potentials midway between those of the film's equilibria with its two neighbouring solids. In rev-vdW-DF2's tests of this slab with Cl, CO and an adatom, a finer k-mesh than the energies' moved an energy of adsorption by up to 0.03 eV (2.5%), a wider cell (where the site was the same) by 0.01 eV (1.1%), and more held layers by 0.11 eV (10.4%), where the percentages are of those energies' mean size. By rev-vdW-DF2's static energies this ending would take up more Al even at the film's Al-poor limit, so a lone fragment here binds to a face that would probably be partly covered. The film is taken to be this form of the crystal, though it may grow in another, or be amorphous.", "method": "Plane-wave PAW DFT. rev-vdW-DF2 made the structures and vibrations, from starts that learned potentials proposed, and r²SCAN+rVV10, optB88-vdW and RPBE are single points on those structures. optB88-vdW is close kin to rev-vdW-DF2, so their agreement shows little, and RPBE has no dispersion, so it binds large fragments too weakly. A star marks what is adsorbed. Each fragment is alone in its cell on a clean face, where a film that grows is crowded and rough. Energies are electronic, with no zero-point energy unless they say so. The slab is Al48Cu24, with its lowest 30 atoms held, in a cell of 1.41 nm² by 22.5 Å, with a dipole correction. Its k-mesh is 2×2 shifted for structures and 3×3 shifted for energies, which are extrapolated from a Gaussian smearing of 0.2 eV. Each energy had a search for lower electronic states. rev-vdW-DF2's also tested for a magnet, and the other methods have spin only where it found one. Free molecules and solids were relaxed in rev-vdW-DF2 too, in cells and meshes of their own, and each method has one cutoff for them and the slab. Atoms count as bonded within 1.22 times the sum of their covalent radii plus 0.1 Å, and hollows of different stacking aren't told apart. Wavenumbers are with the slab held still, so by the reduced mass the stretch of a bond to one of its atoms is too low, by up to about half where that atom is much the lighter.", "search": "The learned potential PET-MAD relaxed 40 starts, which were made by docking it at random sites. It then tried 16 changes to the lowest. Another learned potential relaxed 96 more starts. DFT relaxed 5 of the proposed structures.", "known_errors": ["Against 9 binding energies of H, O and small molecules on Ru, Rh and Ir, derived from measurements, the mean absolute error was 0.33 eV (29% of the mean size) in rev-vdW-DF2, 0.49 (43%) in r²SCAN+rVV10, 0.33 (29%) in optB88-vdW and 0.29 (25%) in RPBE. In rev-vdW-DF2, all of them were too strong. RPBE's error is mostly that of NH₃ and two alkanes, which it binds too weakly or not at all. In rev-vdW-DF2, 7 differences between them of over 0.2 eV (0.61 on average) were 25% off, and 100% had the right sign. So rev-vdW-DF2 missed our pass mark (0.2 eV and 25%, with differences under 50% off and 85% right in sign). Trends between faces are barely tested. No measured case had a halogen, a precursor or a large ligand, or was on Mo or a compound.", "A random 75 early fragments were searched again, about three times as hard and from another seed. In rev-vdW-DF2 that found a state over 0.1 eV lower (3% of a mean formation energy) in 6 of them, by at most 0.8 eV. The larger ones among them had had about 50 to 65 starts on PET-MAD, where later ones have 112."], "formation_energy_eV": {"reaction": "CH4(g) + NH3(g) → CH2NH2* + 1.5 H2(g)", "rev-vdW-DF2": 0.55, "r²SCAN+rVV10": 0.54, "optB88-vdW": 0.5, "RPBE": 1.3, "range": "0.80 eV, 111% of their mean size (0.05 eV without RPBE)", "signs": "agree"}, "in_rev-vdW-DF2": {"bonded": "C to 1 Al; N to 1 Al", "bonds_to_the_slab_Å": {"C1–Al(s)": [2.04], "N4–Al(s)": [2.09]}, "own_bonds_Å": {"C1–H2": 1.1, "C1–H3": 1.1, "C1–N4": 1.5, "N4–H5": 1.03, "N4–H6": 1.03}, "bader_charge_e": -0.78, "bader_charges_e": {"C1": -0.35, "H2": 0.01, "H3": 0.01, "N4": -1.18, "H5": 0.36, "H6": 0.37}, "work_function_eV": {"clean": 4.6, "with_it": 4.09}, "largest_move_of_a_slab_atom_Å": 0.33, "poses_and_their_eV_above_it_on_the_structures_mesh": [["C to 1 Al; N to 1 Al", 0.0], ["C to 1 Al; N to 1 Cu", 0.08], ["C to 1 Cu; N to 1 Al", 0.17], ["C to 1 Al; N to 1 Cu", 0.22]], "structure_Å": "C1 0.00 0.00 1.68; H2 -0.20 -1.04 1.97; H3 -0.35 0.64 2.51; N4 1.49 0.15 1.52; H5 2.00 -0.37 2.25; H6 1.75 1.14 1.63; Al(s) -0.99 0.40 -0.06; Al(s) 2.24 -0.26 -0.39"}, "run_times": ["a search for a fragment's poses with the learned potential PET-MAD (78 atoms): 217 s on 16 vCPUs (Intel Xeon).", "relaxations with a learned potential, and not DFT (78 atoms): 5 s on one shared H100.", "rev-vdW-DF2 relaxation of a slab, 6 runs (72 to 78 atoms): 53 to 114 s each on 16 vCPUs (AMD EPYC, Intel Xeon).", "rev-vdW-DF2 single point on a slab, with a search for lower electronic states, 4 runs (72 to 78 atoms): 18 to 718 s each on 16 vCPUs (AMD EPYC, Intel Xeon).", "r²SCAN+rVV10 single point on a slab, with a search for lower electronic states, 2 runs (72 to 78 atoms): 152 to 195 s each on 16 vCPUs (Intel Xeon).", "optB88-vdW single point on a slab, with a search for lower electronic states, 2 runs (72 to 78 atoms): 28 to 126 s each on 16 vCPUs (AMD EPYC, Intel Xeon).", "RPBE single point on a slab, with a search for lower electronic states, 2 runs (72 to 78 atoms): 21 to 56 s each on 16 vCPUs (AMD EPYC, Intel Xeon).", "rev-vdW-DF2 force constants of an adsorbate by finite differences in the DFT code (78 atoms): 839 s on 16 vCPUs (Intel Xeon)."]}